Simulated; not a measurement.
{"formula": "SnO", "space_group": "P2_12_12_1", "property": "elastic stiffness", "method": {"name": "r²SCAN, from the stresses under strains of about 1% with the atoms relaxed, at 0 K", "program": "dft", "known_error": "In our tests of r²SCAN on semiconductors and insulators without moments, the bulk modulus was typically 6% from the measured one (167 crystals), and the shear modulus 4%, mostly too high (57)."}, "notes": ["The constants are the independent ones, in Voigt's notation, with x along a and y in the plane of a and b.", "The first three moduli are a polycrystal's, as Hill's means of Reuss's and Voigt's bounds, and they give the sound speeds and the Debye temperature. The hydrostatic bulk modulus is a single crystal's, in the limit of zero pressure. The minimum conductivity is Cahill's estimate of what vibrations alone would carry in the same solid fully disordered, at high temperature, and isn't the crystal's.", "An elastically stable crystal can still have unstable vibrations.", "The values leave out spin–orbit coupling."], "caution": "The crystal's structure or ground state is in some doubt; see the notes after the results.", "structure": {"cell": {"a": 4.979, "b": 5.519, "c": 11.438}, "sites": [["Sn", "4a", 0.148, 0.0026, 0.4841], ["Sn", "4a", 0.2106, 0.6855, 0.7511], ["O", "4a", 0.0111, 0.0465, 0.3088], ["O", "4a", 0.1931, 0.6537, 0.9376]], "relaxed_in": "r²SCAN", "starting_structure": "a calculated one from the Alexandria database"}, "values": {"bulk_modulus_GPa": 24.9, "shear_modulus_GPa": 15.0, "young_modulus_GPa": 37.4, "poisson_ratio": 0.25, "elastically_stable": true, "elastic_constants_GPa": {"C11": 39.1, "C12": 13.4, "C13": 18.5, "C22": 35.0, "C23": 20.1, "C33": 51.1, "C44": 21.0, "C55": 8.6, "C66": 27.9}, "density_g_per_cm3": 5.69, "hydrostatic_bulk_modulus_GPa": 24.2, "bulk_modulus_bounds_GPa": [24.2, 25.5], "shear_modulus_bounds_GPa": [13.6, 16.4], "universal_anisotropy_index": 1.1, "bulk_over_shear_modulus": 1.66, "young_moduli_along_x_y_z_GPa": [31.0, 25.9, 36.1], "linear_compressibilities_along_x_y_z_per_TPa": [16.1, 18.7, 6.35], "longitudinal_sound_speed_km_per_s": 2.81, "transverse_sound_speed_km_per_s": 1.62, "mean_sound_speed_km_per_s": 1.8, "debye_temperature_K": 199, "minimum_lattice_thermal_conductivity_W_per_m_K": 0.46}, "measured": ["Measured on SnO (P4/nmm): Debye temperature 335 K (polycrystal, from elastic constants, ultrasonic pulse-echo speeds of sound).", "Measured on SnO (amorphous): Debye temperature 181 K (from Mössbauer recoil-free fraction, Mössbauer spectroscopy).", "Measured on SnO (P4/nmm): bulk modulus 35 GPa (powder, energy-dispersive X-ray diffraction under pressure).", "Measured on SnO (P4/nmm): bulk modulus 35 GPa.", "Measured on SnO (tetragonal, P4/nmm): density 6.446 g/cm³.", "Measured on SnO (P4/nmm): density 6.3 g/cm³."], "ground_state": {"method": "r²SCAN", "program": "dft", "energy_above_hull_meV_per_atom": 111, "magnetic_order": "none"}, "notes_on_the_results": {"notes": ["The remaining notes are on the crystal's structure and ground state.", "Another structure of this formula, a measured one (COD 1100021) in space group P4/nmm, lies 71 meV per atom below the crystal.", "At its size, the gap in r²SCAN is typically 20 to 40% too narrow, by our tests, and can be under half the real one."]}, "run_times": {"this_property": ["r²SCAN relaxation in a fixed cell for the elastic constants, 7 runs (16 atoms, 168 k-points): from 20 s (2 steps) to 48 s (5 steps) on 16 vCPUs (AMD EPYC), summing to 4.8 min.", "r²SCAN single point for the elastic constants (16 atoms, 168 k-points): 31 s on 4 vCPUs (AMD EPYC).", "Together these used 80 vCPU-minutes."]}}